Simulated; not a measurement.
{"formula": "HgUBr3", "space_group": "R-3", "property": "magnetic ground state among collinear orders", "method": {"name": "r²SCAN+rVV10", "program": "dft", "known_error": "On compounds of Ce, Yb and the actinides in our tests, it told rightly whether a magnet has a net moment or is an antiferromagnet in 29 of 41, and gave moments to 30 of 43 that have no magnetic order. Its competing phases and elements may have used any of our builds. Put on one zero, their energies agreed within 0.13 meV per atom in nine of ten, but about one magnetic run in fifty ended in another state."}, "notes": ["The moments are spins alone, and a site's is that within a sphere whose radius is about 0.4 of its atom's shortest bond.", "The values with spin–orbit coupling rest on a further run, with no atom moved and the spins started along c. All the others leave it out. A small change in an actinide's spin doesn't show that the coupling matters little.", "A partly filled 5f shell has several states in r²SCAN, and a calculation can end in one that is up to 0.1 eV per atom above the lowest, with another gap and another ranking of the magnetic orders.", "The moments on uranium are the spins alone, without the orbital moment, which opposes the spin and is usually as large or larger. The real moments on uranium, and their order, may be quite different, or they may vanish.", "r²SCAN puts the filled 5f levels of uranium too high and the empty ones too low, so the real gap may be much wider than r²SCAN's, as it was by 1.5 to 2 eV in our tests of three dioxides.", "With spin–orbit coupling a gap in r²SCAN+rVV10 is usually too narrow, so it needn't be nearer the real one than the gap without."], "caution": "Some of these results are doubtful; see the notes after them.", "values": {"magnetic_order": "ferromagnetic", "kind_of_order_is_decided_in_this_method": false, "net_moment_μB_per_formula_unit": 3.0, "magnetisation_T": 0.19, "site_moments_μB": {"U": 2.76}, "with_spin_orbit": {"sizes_of_spin_moments_μB": {"U": 2.64}, "net_spin_moment_μB_per_formula_unit": 2.9}, "without_it_on_the_same_k_points": {"sizes_of_spin_moments_μB": {"U": 2.76}, "net_spin_moment_μB_per_formula_unit": 3.0}, "list_of_orders": [{"order": "parallel spins", "energy_meV_per_magnetic_atom": 0}, {"order": "spins opposed in none of the U–U pairs at 4.45 Å and all at 7.79 Å", "energy_meV_per_magnetic_atom": 0.5}, {"order": "spins opposed in 1/6 of the U–U pairs at 4.45 Å and 5/6 at 7.79 Å", "energy_meV_per_magnetic_atom": 1.5}, {"order": "spins opposed in 1/3 of the U–U pairs at 4.45 Å and 1/3 at 7.79 Å", "energy_meV_per_magnetic_atom": 2.4}, {"order": "spins opposed in all of the U–U pairs at 4.45 Å and none at 7.79 Å", "energy_meV_per_magnetic_atom": 6.6}]}, "structure": {"cell": {"a": 7.502, "c": 22.483}, "sites": [["Hg", "6c", 0, 0, 0.1668], ["U", "6c", 0, 0, 0.3108], ["Br", "18f", 0.0492, 0.3617, 0.0647]], "relaxed_in": "r²SCAN+rVV10", "starting_structure": "a calculated one from the Alexandria database"}, "ground_state": {"method": "r²SCAN+rVV10", "program": "dft", "energy_above_hull_meV_per_atom": 147}, "notes_on_the_results": {"notes": ["By their coarse meshes of k-points, the list's energies can be several meV off.", "The crystal's relaxation moved far from the starting structure.", "The magnetic order is undecided, since the lowest states are too close to rank with confidence. One of them has opposed spins and no net moment, and the values are for another.", "This is the lowest state found from 14 collinear starts. The list's distances and energies, per U, are from rougher runs with fewer k-points, on the structure relaxed from parallel spins. With the full k-points, and relaxed only where that promised a gain, the best other state lies 0.5 meV per U higher. In the rougher runs, an opposed order at +2.5 meV per U has a gap in r²SCAN+rVV10 that is 0.07 eV wider than parallel spins'. The list leaves out further states, from +2.5 up."]}}